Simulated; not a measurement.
{"formula": "Ga2AsP", "space_group": "I-42d", "property": "point defect", "of": {"defect": "interstitial P"}, "method": {"name": "HSE06 supercell at one k-point, with the atoms held where r²SCAN left them after a search in PBEsol, and corrected for its size", "program": "VASP 6.6.1, with our DFT code for the band gap and the permittivities, and pydefect 0.10.1 for the correction"}, "notes": ["Charges from +1 to −3 were calculated, in a supercell of 48 atoms whose images lie 10.4 Å apart. There, at one mean-value k-point, away from Γ, VASP relaxed 17 defect structures with PBEsol, and then, with r²SCAN, the best at each charge that the defect held. A relaxation stops, often at its first step in the second functional, once it is predicted to gain under 4 meV more in the first or 8 meV in the second, and that gain is counted. One that runs out of steps may have up to 50 meV left. The size correction (after Kumagai and Oba) uses a static permittivity of 12.3 to 12.4 by axis.", "Each charge's spin was chosen at a k-point that splits degenerate levels, and in PBEsol unless another came close there, so a higher one may be the true one. Only its likeliest places were calculated, so a lower one may have been missed. Only the nearest neighbours are listed, so longer bonds may be left out.", "The remaining notes are on the crystal's structure and ground state.", "The gap in r²SCAN is typically 20 to 30% too narrow, by our tests."], "caution": "Some of these results are doubtful; see the notes after them.", "values": {"host_band_gap_eV": 2.05, "stable_charges": [1, 0, -1], "transition_levels": [{"charges": "+1/0", "above_valence_band_eV": 0.98, "below_conduction_band_eV": 1.07}, {"charges": "0/-1", "above_valence_band_eV": 1.02, "below_conduction_band_eV": 1.03}]}, "structure": {"cell": {"a": 5.558, "c": 11.104}, "sites": [["Ga", "8d", 0.2621, 0.25, 0.125], ["As", "4a", 0, 0, 0], ["P", "4b", 0, 0, 0.5]], "relaxed_in": "r²SCAN", "starting_structure": "a calculated one from the Alexandria database"}, "ground_state": {"method": "r²SCAN", "program": "our DFT code", "energy_above_hull_meV_per_atom": 3, "magnetic_order": "none"}, "notes_on_the_results": {"notes": ["VASP then ran HSE06 on three of the defect's structures and on the perfect cell, with the atoms held. Those are the states that were stable in r²SCAN or might become so, and the hybrid hasn't tested any other charge. The valence-band top is the perfect cell's highest level, moved by r²SCAN's step from its k-point to the true top, and the gap of 2.1 eV is HSE06's by our DFT code.", "As the Fermi level rises through the gap, the defect's charge goes from +1 to 0, then −1. (+1/0) lies 0.98 eV above the valence-band top and 1.07 eV below the conduction-band bottom. (0/−1) lies 1.02 eV above the valence-band top and 1.03 eV below the conduction-band bottom.", "Counting from the valence-band top, the study from r²SCAN's energies, in the same gap, has (+1/0) at 0.80 eV; (0/−1) at 0.98 eV.", "At a charge of −1, it has 1 P at 2.14 Å and 2 Ga at 2.25 to 2.29 Å, and one P atom has moved 1.1 Å away from it. At a charge of 0, with one unpaired electron and 60% of the atoms' spin on two P, it has 1 P at 2.09 Å and 2 Ga at 2.27 to 2.37 Å, and one P atom has moved 1.0 Å away from it. At a charge of +1, it has 1 Ga at 2.22 Å and 2 As at 2.29 to 2.33 Å, and one Ga atom has moved 0.8 Å away from it.", "The charge 0 is stable by only 0.02 eV, which is within this method's error, so it may not be stable at all.", "The remaining notes are on the crystal's structure and ground state.", "An estimate puts this formula's other structure higher. It rests on a stored DFT result in our DFT code's r²SCAN+rVV10, shifted by a fit to the scale of our DFT code's r²SCAN. Only the shift depends on a structure that a learned potential relaxed."], "on_the_method": {"known_error": "This sort of defect wasn't checked systematically, but donors' levels deeper than 0.1 eV were 0.3 eV from measured ones on average, and anion vacancies' 0.5 eV."}}, "run_times": {"this_property": ["Our DFT code, r²SCAN single point (8 atoms, 75 k-points): 8 s on 4 vCPUs (Intel Xeon).", "Our DFT code, HSE06 single point with band energies (8 atoms, 75 k-points, bands at 3 k-points): 26 s on 16 vCPUs (AMD EPYC).", "Our DFT code, r²SCAN single point with band energies (8 atoms, 147 k-points, bands at 4 k-points): 10 s on 4 vCPUs (Intel Xeon).", "Our DFT code, r²SCAN DFPT Γ-point phonons, permittivity and Born charges with their ground state (8 atoms, 5×5×5 k-mesh, 8×8×8 k-mesh for the density and further k-points of its own for the field's response): 42 s on 16 vCPUs (AMD EPYC).", "pydefect, finite-size charge corrections, 20 runs: 2 to 4 s each on 4 vCPUs, summing to 52 s.", "Its runs, timed or not, include those on the perfect crystal, and the semilocal search for the defect's structures."]}}